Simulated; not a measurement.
{"step": "Si2Cl6* → SiCl2SiCl3* + Cl*", "covered_by": "CO*, 8 in the cell, or 6.9 a nm²", "face": "NiSi(111)", "about": "Part of a network of reactions for the thermal atomic layer deposition of NiSi on itself. The slab was cut from the crystal at rev-vdW-DF2's lattice (a = 5.156, b = 3.364, c = 5.600 Å), and is 8.2 Å thick, with its lowest 57% of atoms held and Ni and Si outermost. In rev-vdW-DF2 it had the lowest surface energy, by only 1 to 3%, of 39 endings of 9 low-index faces that aren't polar, each in its smallest cell, at chemical potentials midway between those of the film's equilibria with its two neighbouring solids. In rev-vdW-DF2's tests of this slab with Cl, CO and an adatom, a finer k-mesh than the energies' moved an energy of adsorption by up to 0.01 eV (0.8%), a wider cell (where the site was the same) by 0.009 eV (0.7%), and more held layers by 0.03 eV (2.3%), where the percentages are of those energies' mean size.", "method": "Plane-wave PAW DFT in our DFT code. rev-vdW-DF2 made the structures and vibrations, from starts that learned potentials proposed, and r²SCAN+rVV10, optB88-vdW and RPBE are single points on those structures. optB88-vdW is close kin to rev-vdW-DF2, so their agreement shows little. RPBE has no dispersion, so it binds large fragments too weakly, to the slab and to each other. A star marks what is adsorbed. Energies are electronic, with no zero-point energy unless they say so. PET-MAD ran with D3 dispersion. The slab is Ni42Si48, with its lowest 51 atoms held, in a cell of 1.16 nm² by 27.5 Å, with a dipole correction. Its k-mesh is 2×2 shifted for structures and 3×3 shifted for energies, which are extrapolated from a Gaussian smearing of 0.2 eV. Each energy had a search for lower electronic states. rev-vdW-DF2's also tested for a magnet, and the other methods have spin only where it found one. In a bond or a structure the slab's atoms are marked (s) and the layer's (l), and z is from the slab's highest atom under the layer alone. Atoms count as bonded within 1.22 times the sum of their covalent radii plus 0.1 Å, and hollows of different stacking aren't told apart. Wavenumbers are with the slab held still, so by the reduced mass the stretch of a bond to one of its atoms is too low, by up to about half where that atom is much the lighter. The layer is held still too, so the stretch of a heavy atom's bond to one of its light atoms can be several times too low. The layer's copies are spectators, and whatever the equation names is added to them. Every structure has that same count, which stay whole on the slab but are arranged anew, and its energy is taken against the layer alone, as its own search arranged it, which needn't be the lowest way. What is added can squeeze the spectators into the rest of a small cell, which can cost more than on a wide face at this coverage. Only a metal atom that is added, bare or in a complex, may bond to spectators, and not if one of its ligands is their like. Any other bond to one counts as another species, and so as another step. Whether such a layer would form, or last at a process's temperature, isn't tested here. Each reactant and product is at its lowest found, in a cell of its own with the whole layer. But Si2Cl6* was sought by landing the free molecule, so a lower form may lie behind a barrier. A path may pass through such a form, and the values still count from the given one.", "the_layer_alone_in_rev-vdW-DF2": {"copies_by_their_bonds": {"C to 1 Ni": 4, "C to 2 Si": 2, "C to 1 Ni and 3 Si; O to 1 Si": 2}, "it_rebuilds_the_face": "It moves atoms of the slab by up to about 0.9 Å."}, "search": "The learned potential PET-MAD began 18 scans and 40 guesses with the bonds half made, tried tops in 112 further arrangements of the spectators, and refined the lowest. DFT tried 2 of its lowest paths, and a lower one may exist. Moves between sites, of the spectators too, are taken to be faster than the step.", "known_errors": ["Against 15 barriers of small molecules on Ru, Rh, Ir and NiAl, derived from measurements (three are those of functionals that match molecular beams, one of them RPBE), the mean absolute error was 0.41 eV (46% of the mean size) in rev-vdW-DF2, 0.50 (55%) in r²SCAN+rVV10, 0.35 (39%) in optB88-vdW and 0.16 (18%) in RPBE. On average rev-vdW-DF2 put the 7 from the gas 0.56 eV (77%) too low, the 5 splittings on the surface 0.29 eV (31%) too low and the 3 recombinations 0.28 eV (22%) too high. In rev-vdW-DF2, 29 differences between them of over 0.2 eV (0.87 on average) were 58% off, and 86% had the right sign. So rev-vdW-DF2 missed our pass mark (0.2 eV and 25%, with differences under 50% off and 85% right in sign). RPBE met it. Trends between faces are barely tested. No measured case had a halogen, a precursor or a large ligand, or was on Mo or a silicide.", "That check is of clean faces. Among spectators only two values were checked, water's binding among O on Ru and CO's barrier to burning among O on Rh (with 0.44 of a layer, against the measured 0.5), and the mean absolute error was 0.18 eV (20% of the mean size) in rev-vdW-DF2, 0.33 (37%) in r²SCAN+rVV10, 0.18 (21%) in optB88-vdW and 0.27 (30%) in RPBE. These are too few for a pass.", "A lower arrangement may exist. A fragment that is no step's reactant has seldom had such a start.", "Of 161 random states and tops on covered faces, a search twice as long from another seed found one lower by over 0.1 eV for 29 (18%), by 1.12 eV at most, and only a higher one for 25. It found one for 1 of the 2 that had none.", "In 14 random cases with no spin in the narrower cells, VASP's r²SCAN+rVV10 gave the saddles' heights over their two ends within 0.008 eV of this program's on average (1.0% of their mean size), and 0.04 eV at worst."], "outcome": "The top is a saddle that was converged on DFT's forces, with a negative curvature along its mode. DFT relaxations from its two sides gave the structures before and after it. Those could stop at 0.05 eV/Å, so either may be a shelf and no true minimum.", "top_above_the_reactants_eV": {"covered": {"rev-vdW-DF2": 1.58, "r²SCAN+rVV10": 1.62, "optB88-vdW": 1.56, "RPBE": 1.72, "range": "0.16 eV, 10% of their mean size (0.06 eV without RPBE)"}, "clean": {"rev-vdW-DF2": 0.41, "r²SCAN+rVV10": 0.53, "optB88-vdW": 0.45, "RPBE": 0.88}}, "top_above_the_free_molecule_eV": {"covered": {"rev-vdW-DF2": 1.01, "r²SCAN+rVV10": 0.99, "optB88-vdW": 0.75, "RPBE": 2.21, "range": "1.46 eV, 118% of their mean size (0.26 eV without RPBE)", "signs": "agree"}, "clean": {"rev-vdW-DF2": -0.13, "r²SCAN+rVV10": -0.05, "optB88-vdW": -0.26, "RPBE": 1.27}}, "rates": {"about": "By transition-state theory, at kT/h over the highest in free energy of the top and the two sides, with no tunnelling, diffusion or count of equivalent paths. Where two fragments meet, a constant is per site, and is to be multiplied by both coverages. The adsorbate's atoms vibrate harmonically on a rigid slab, with imaginary modes and those under 50 cm⁻¹ raised to that, which understates the entropy of what is loosely bound. They leave out the layer's own vibrations and the entropy of its arrangements. The products apart have no energy here, so no rise to them is counted.", "°C": [200, 300, 400], "forward": {"rev-vdW-DF2_zero_point_change_to_the_top_eV": -0.04, "rev-vdW-DF2_prefactor_over_the_top_at_300_°C_per_s": "4.8e+12", "log10_rate_constant_per_s": {"rev-vdW-DF2": [-3.8, -0.8, 1.2], "r²SCAN+rVV10": [-4.3, -1.3, 0.8], "optB88-vdW": [-3.6, -0.7, 1.3], "RPBE": [-5.3, -2.1, 0.1], "range": [1.7, 1.4, 1.2], "range_without_RPBE": [0.7, 0.6, 0.5]}}, "from_the_gas": {"about": "Of an ideal gas that is trapped at every collision, and then either leaves or takes this step, on 15 sites a nm². It assumes a free way to where the path begins, which may be a ready hole in the layer, so the real chance may be orders of magnitude lower.", "collisions_per_site_and_s_at_10_Pa": [4900.0, 4500.0, 4100.0], "log10_chance_per_collision_if_the_way_in_is_free": {"rev-vdW-DF2": [-15.4, -13.3, -11.8], "r²SCAN+rVV10": [-15.1, -13.1, -11.7], "optB88-vdW": [-12.6, -11.0, -9.9], "RPBE": [-28.2, -23.9, -20.9], "range": [15.6, 12.9, 11.0], "range_without_RPBE": [2.8, 2.3, 1.9]}}}, "in_rev-vdW-DF2": {"apart": {"Si2Cl6*": "it lies clear of the slab"}, "along_the_path": {"before": {"eV_against_the_top_on_the_structures_mesh": -1.69, "parting_Si2–Cl4_Å": 2.05, "bonded": "no bond to the slab"}, "top": {"eV_against_the_top_on_the_structures_mesh": 0.0, "parting_Si2–Cl4_Å": 3.17, "bonded": "Cl to 1 Si"}, "after": {"eV_against_the_top_on_the_structures_mesh": -0.02, "parting_Si2–Cl4_Å": 3.74, "bonded": "Cl to 1 Si"}}, "at_the_top": {"bonds_to_the_slab_Å": {"Cl4–Si(s)": [2.17]}, "own_bonds_Å": {"Cl1–Si2": 2.07, "Si2–Cl3": 2.07, "Si2–Si5": 2.4, "Si5–Cl6": 2.05, "Si5–Cl7": 2.04, "Si5–Cl8": 2.04}, "bader_charge_e": -0.6, "bader_charges_e": {"Cl1": -0.71, "Si2": 1.48, "Cl3": -0.7, "Cl4": -0.7, "Si5": 2.14, "Cl6": -0.71, "Cl7": -0.71, "Cl8": -0.7}, "work_function_eV": {"the_layer_alone": 5.55, "with_it": 5.73}, "moment_of_the_cell_μB": 0.9, "wavenumbers_cm-1": "16i 18 24 31 37 41 49 62 76 100 112 123 126 165 178 189 201 262 317 443 514 538 564 577", "to_the_nearest_spectators_Å": ["Cl1–O(l) 3.13", "Cl4–C(l) 3.13", "Cl8–O(l) 3.22"], "structure_Å": "Cl1 0.00 0.00 3.73; Si2 0.30 2.03 4.03; Cl3 1.91 2.30 5.30; Cl4 2.61 2.05 1.86; Si5 -1.57 2.90 5.26; Cl6 -1.46 2.20 7.18; Cl7 -1.44 4.94 5.28; Cl8 -3.34 2.29 4.44; Si(s) 2.24 2.48 -0.23; O(l) -0.94 -2.81 2.71; C(l) 0.85 4.62 1.62; O(l) -3.36 -0.15 2.33"}}, "notes": ["The top's structure and vibrations were found without spin. Its single point has spin, which lowers it by 0.11 eV in rev-vdW-DF2.", "In RPBE the reactant lies above the free molecule at this structure, so barriers and rates from that state mean little there."], "doubts": ["Some of these results are doubtful; see the notes after them."], "notes_on_the_results": {"doubts": ["Si2Cl6*, with the layer, moves an atom of the slab by about 0.89 Å, so it doesn't simply lie on the face as that was cut.", "The top, with the layer, moves an atom of the slab by about 0.91 Å, so it doesn't simply lie on the face as that was cut.", "Past the top one product has yet to bond to the surface. DFT didn't follow the rest of the way, so the barrier may be too low."]}, "run_times": ["a search for a fragment's layers with the learned potential PET-MAD (132 atoms): 4,384 s on 16 vCPUs (AMD EPYC).", "anneals by molecular dynamics, and relaxations with a learned potential, and not DFT (106 atoms): 77 s on one shared H100.", "relaxations with a learned potential, and not DFT (106 atoms): 1 s on one shared H100.", "rev-vdW-DF2 relaxation of a slab in our DFT code, 5 runs (106 atoms): 84 to 261 s each on 16 vCPUs (AMD EPYC, Intel Xeon).", "rev-vdW-DF2 single point on a slab in our DFT code, with a search for lower electronic states, 4 runs (106 to 114 atoms): 31 to 1,021 s each on 16 vCPUs (AMD EPYC, Intel Xeon).", "a search for a fragment's poses with the learned potential PET-MAD (98 atoms): 642 s on 16 vCPUs (AMD EPYC).", "a search for a step's saddles with the learned potential PET-MAD, 2 runs (98 to 114 atoms): 2,140 to 3,244 s each on 16 vCPUs (AMD EPYC).", "a search for a fragment's poses among spectators with the learned potential PET-MAD (114 atoms): 695 s on 16 vCPUs (Intel Xeon).", "rev-vdW-DF2 search for a saddle and its ends in our DFT code, with the learned potential PET-MAD choosing the steps, 2 runs (114 atoms): 3,118 to 14,505 s each on 16 vCPUs (AMD EPYC, Intel Xeon).", "r²SCAN+rVV10 single point on a slab in our DFT code, with a search for lower electronic states (106 atoms): 245 s on 16 vCPUs (Intel Xeon).", "optB88-vdW single point on a slab in our DFT code, with a search for lower electronic states (106 atoms): 130 s on 16 vCPUs (Intel Xeon).", "RPBE single point on a slab in our DFT code, with a search for lower electronic states (106 atoms): 108 s on 16 vCPUs (Intel Xeon).", "r²SCAN+rVV10 single point on a slab in our DFT code, with a search for lower electronic states (114 atoms): 312 s on 32 vCPUs (Intel Xeon).", "optB88-vdW single point on a slab in our DFT code, with a search for lower electronic states (114 atoms): 202 s on 32 vCPUs (AMD EPYC).", "RPBE single point on a slab in our DFT code, with a search for lower electronic states (114 atoms): 232 s on 32 vCPUs (AMD EPYC).", "rev-vdW-DF2 force constants of an adsorbate by finite differences in our DFT code, 2 runs (114 atoms): 608 to 936 s each on 16 vCPUs (Intel Xeon)."]}